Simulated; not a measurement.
{"material": "amorphous SiO₂/largely crystalline HfO₂ with an oxide layer of 75% Ta and 25% Sc", "family": "dipole layers between amorphous silica and largely crystalline hafnia", "design": {"dopant": "Sc", "codopant": "Ta", "share": 75}, "added_cations_1e14_per_cm2": {"Sc": 1.81, "Ta": 5.44}, "method": "Learned potentials made this structure. NEP89 quenched the two films, and PET-MAD relaxed them, and then, with every mass set to 25 u, melted the middle of the stack at 5000 K, held it at 3200 K for 4.5 ps, cooled it to 1400 K in 9 ps and then to 100 K, and relaxed it. r²SCAN at 500 eV (PAW, Γ point, dipole correction) then relaxed it for up to 12 steps, towards 0.12 eV/Å. Atoms tagged 0 stayed where the potentials put them, and those tagged 2 moved as one body. The undoped stacks' and crystalline oxides' values were calculated beforehand in the DFT code, with the same PAW files. A threshold shift is the vacuum step of a blank, which is the same stack with a layer of HfO₂, less this stack's.", "check_against_measurements": "This method missed its check: for six elements, differences between mean shifts were 0.32 V off, where 0.25 was allowed and predicting no change gives 0.44. That supports a large change's direction, and not its size. The other quantities are unchecked. Measured with Sc alone, in other stacks: −0.05 V for a whole film of its oxide, with fixed charge taken out (Adachi et al., ECS Transactions 11(4), 157, 2007).", "limits": "There is no silicon channel, gate metal or fixed charge, and the layer was put at the interface by hand. The potentials have no explicit long-range electrostatics. PET-MAD's energies favour large dipoles more than r²SCAN's do, so it probably exaggerates differences between layers. The slab's free faces can set its gap. The melt's height is fixed by an assumed volume for each oxide, which the added thickness mostly repeats.", "note": "This is one small glass. Its step scatters from glass to glass by 0.6 to 1.2 V, depending on the layer, so only the mean of many is a prediction. A state's shares are as the DFT code divides it among the atoms, and another division would give other shares.", "zero_of_the_shifts": "The blank only adds HfO₂ to HfO₂, which should shift nothing, yet its vacuum step lies 0.26 ± 0.05 V from that of the stack with no layer, for an unknown cause. So the zero of these shifts is unsure by about that much, and those from the blank were mostly more negative than the measured ones. This layer's mean shift is negative from the blank and positive from the stack with no layer, so the calculation doesn't show which way it moves a threshold.", "threshold_shift_of_all_cells_V": {"mean": -0.075, "standard_error": 0.071, "cells": 124, "mean_from_the_stack_with_no_layer": 0.193}, "r2SCAN": {"vacuum_step_hafnia_less_silica_eV": -1.164, "slab_gap_eV": 3.878, "highest_filled_state_shares": {"O": 0.96, "Si": 0.0, "Hf": 0.04, "Ta": 0.0, "Sc": 0.0}, "lowest_empty_state_shares": {"O": 0.35, "Si": 0.0, "Hf": 0.09, "Ta": 0.54, "Sc": 0.02}, "threshold_shift_V": -0.206, "largest_force_left_eV_per_angstrom": 0.074, "dopants": {"Sc": {"effective_coordination_number": 4.89, "oxygen_bond_angstrom": 2.098, "share_of_its_oxygens_on_Si": 0.6, "share_of_its_oxygens_on_Hf": 0.5}, "Ta": {"effective_coordination_number": 5.02, "oxygen_bond_angstrom": 1.945, "share_of_its_oxygens_on_Si": 0.21, "share_of_its_oxygens_on_Hf": 0.68}}, "Si_O_Si_bridges": 40, "oxygens_on_one_Si": 16, "O_O_bonds": 0}, "structure_from_the_learned_potentials": {"cell_angstrom": [10.5, 10.5, 30.0], "elements": "O O Si O O O O Si Si O O Si O O O Si O O Si Si Si O O Si O O O Si O O Si Si O O O O O Si Si O O O Si Si O O Si O O Si O O O O O O O O O Si O Si Si O O O O Si Si O O Si Hf O O O Hf Hf O O O Hf O Hf O Hf Hf O O Hf Hf O O O O Hf O O O O Hf Hf O Hf Hf O O O O O O O O O Hf Hf Hf Hf O O O O O Hf O O Hf O O O O Hf O O O Hf Hf O O O Hf O O O O Ta O Sc Ta O O O O O Ta O O O O Ta O Ta O O O Sc O Ta O O", "tags": "10001011101011000110110111110011001110110101000100010101111001010000100011221212111121222222212221121212211211221112122212211111111212221122122111111111111111111111111111", "positions_angstrom": [[0.286, 5.236, 12.785], [0.514, 7.755, 8.286], [7.578, 5.099, 6.324], [5.448, 2.96, 7.678], [10.376, 10.498, 11.352], [6.96, 9.418, 6.107], [8.827, 9.202, 12.989], [1.357, 6.133, 20.01], [2.585, 0.574, 9.695], [1.35, 4.02, 5.74], [0.96, 9.329, 13.37], [0.034, 3.964, 6.724], [1.257, 1.499, 9.732], [2.947, 0.232, 11.248], [3.249, 5.728, 5.97], [6.077, 6.374, 8.578], [7.47, 6.648, 5.75], [9.451, 6.146, 9.609], [10.268, 1.203, 10.295], [3.808, 7.034, 6.734], [8.108, 2.862, 11.511], [7.251, 1.842, 10.57], [5.039, 7.69, 5.905], [6.649, 5.922, 15.423], [7.169, 9.08, 16.902], [9.645, 2.45, 11.128], [5.388, 0.093, 10.737], [3.934, 3.809, 11.479], [6.71, 7.757, 8.011], [0.316, 5.029, 7.916], [6.822, 0.342, 10.054], [4.39, 0.66, 11.848], [4.504, 6.445, 8.108], [2.979, 3.756, 7.811], [0.22, 7.269, 14.665], [2.336, 4.018, 11.587], [8.304, 7.102, 11.7], [4.164, 3.02, 8.635], [8.161, 5.954, 10.565], [9.787, 0.906, 13.869], [4.05, 3.232, 5.487], [1.455, 6.025, 10.238], [5.555, 2.891, 6.072], [10.14, 10.115, 12.908], [9.461, 0.794, 8.918], [3.743, 1.508, 9.044], [9.966, 0.881, 7.388], [7.739, 9.606, 10.602], [0.534, 10.145, 7.076], [2.902, 4.169, 6.22], [2.411, 9.718, 8.815], [6.582, 6.241, 10.092], [6.595, 4.036, 5.56], [8.019, 4.445, 11.202], [0.008, 2.388, 7.112], [8.187, 5.944, 14.858], [6.329, 8.616, 12.634], [4.712, 4.639, 12.618], [2.621, 6.476, 12.536], [0.559, 6.25, 8.926], [9.084, 4.483, 6.158], [7.759, 8.613, 11.923], [1.488, 8.949, 7.73], [4.46, 3.917, 9.954], [8.576, 0.774, 6.578], [6.12, 1.372, 5.897], [6.996, 5.216, 7.859], [7.029, 0.372, 6.833], [1.616, 5.484, 11.802], [2.605, 8.134, 6.844], [6.599, 0.377, 8.457], [6.583, 7.89, 6.386], [4.571, 3.548, 20.365], [9.516, 9.633, 18.658], [6.538, 5.549, 24.505], [1.619, 0.301, 22.699], [6.316, 0.554, 16.874], [2.73, 9.048, 22.981], [5.658, 4.707, 14.882], [9.395, 3.8, 22.5], [1.626, 2.274, 16.926], [1.072, 9.24, 18.563], [1.5, 8.167, 16.83], [9.467, 3.926, 20.336], [4.095, 2.051, 24.469], [5.609, 9.28, 14.363], [0.143, 0.298, 24.086], [4.149, 0.302, 22.505], [9.344, 2.051, 24.46], [2.732, 2.051, 22.99], [7.98, 5.549, 22.977], [9.342, 5.554, 24.456], [6.539, 9.044, 24.505], [0.198, 2.695, 19.122], [1.286, 2.049, 24.513], [5.394, 0.296, 24.09], [4.146, 3.798, 22.506], [0.253, 5.343, 20.816], [6.571, 0.047, 18.859], [6.865, 3.797, 22.698], [4.364, 7.195, 20.189], [5.393, 7.296, 24.083], [9.039, 1.639, 16.664], [5.393, 3.797, 24.091], [7.981, 2.048, 22.983], [8.852, 4.254, 18.366], [3.526, 7.05, 18.341], [1.616, 3.799, 22.7], [2.853, 2.178, 20.938], [6.592, 2.476, 15.811], [9.393, 7.298, 22.494], [6.866, 0.298, 22.695], [8.019, 5.242, 20.779], [2.136, 10.311, 15.423], [2.037, 1.898, 19.175], [0.141, 3.799, 24.088], [5.768, 0.014, 20.722], [2.73, 5.551, 22.983], [1.285, 5.552, 24.507], [9.397, 0.303, 22.498], [7.832, 9.461, 20.755], [4.144, 7.296, 22.499], [6.538, 2.045, 24.509], [9.39, 0.343, 20.399], [2.798, 5.805, 20.751], [7.194, 0.232, 14.908], [10.192, 3.342, 17.108], [5.576, 1.907, 20.734], [4.401, 2.314, 11.986], [8.517, 2.061, 20.783], [1.279, 7.77, 19.845], [0.141, 7.298, 24.08], [4.309, 9.176, 20.52], [1.612, 7.299, 22.688], [4.096, 9.047, 24.455], [7.98, 9.048, 22.975], [5.179, 3.672, 16.956], [4.727, 10.206, 16.037], [6.864, 7.298, 22.688], [1.287, 9.046, 24.505], [7.073, 5.572, 19.04], [9.345, 9.05, 24.451], [4.094, 5.552, 24.461], [2.512, 0.155, 18.126], [6.04, 3.758, 18.738], [8.433, 1.806, 14.869], [6.504, 5.56, 16.996], [4.124, 6.352, 13.806], [10.056, 5.576, 14.559], [0.568, 5.054, 16.112], [3.375, 3.38, 18.818], [8.519, 7.018, 18.441], [4.686, 1.691, 17.477], [9.392, 3.543, 15.067], [2.412, 6.179, 17.1], [3.896, 2.444, 15.141], [4.851, 0.38, 13.344], [5.821, 7.227, 14.917], [0.838, 0.219, 20.063], [1.904, 8.492, 14.798], [3.678, 8.507, 14.027], [7.712, 8.649, 18.605], [2.682, 6.648, 15.21], [7.549, 2.612, 13.074], [3.583, 4.837, 16.714], [5.428, 2.941, 13.866], [6.221, 7.578, 19.301], [3.116, 1.148, 16.313], [5.386, 5.473, 20.396], [1.265, 5.51, 18.496]]}, "structure_after_r2SCAN": {"cell_angstrom": [10.5, 10.5, 30.0], "elements": "O O Si O O O O Si Si O O Si O O O Si O O Si Si Si O O Si O O O Si O O Si Si O O O O O Si Si O O O Si Si O O Si O O Si O O O O O O O O O Si O Si Si O O O O Si Si O O Si Hf O O O Hf Hf O O O Hf O Hf O Hf Hf O O Hf Hf O O O O Hf O O O O Hf Hf O Hf Hf O O O O O O O O O Hf Hf Hf Hf O O O O O Hf O O Hf O O O O Hf O O O Hf Hf O O O Hf O O O O Ta O Sc Ta O O O O O Ta O O O O Ta O Ta O O O Sc O Ta O O", "tags": "10001011101011000110110111110011001110110101000100010101111001010000100011221212111121222222212221121212211211221112122212211111111212221122122111111111111111111111111111", "positions_angstrom": [[0.493, 5.323, 12.718], [0.514, 7.755, 8.286], [7.578, 5.099, 6.324], [5.448, 2.96, 7.678], [10.486, 10.458, 11.251], [6.96, 9.418, 6.107], [9.0, 9.169, 12.907], [1.949, 6.25, 19.861], [2.618, 0.563, 9.707], [1.35, 4.02, 5.74], [1.165, 9.322, 13.234], [0.034, 3.964, 6.724], [1.308, 1.508, 9.681], [3.031, 0.261, 11.258], [3.249, 5.728, 5.97], [6.077, 6.374, 8.578], [7.47, 6.648, 5.75], [9.469, 6.15, 9.565], [10.335, 1.195, 10.249], [3.808, 7.034, 6.734], [8.227, 2.856, 11.448], [7.342, 1.818, 10.56], [5.039, 7.69, 5.905], [6.958, 5.976, 15.32], [7.587, 9.089, 16.736], [9.757, 2.459, 11.072], [5.47, 0.076, 10.714], [4.077, 3.82, 11.457], [6.71, 7.757, 8.011], [0.316, 5.029, 7.916], [6.903, 0.325, 10.037], [4.498, 0.67, 11.834], [4.504, 6.445, 8.108], [2.979, 3.756, 7.811], [0.525, 7.331, 14.638], [2.488, 4.05, 11.583], [8.405, 7.07, 11.658], [4.164, 3.02, 8.635], [8.193, 5.94, 10.523], [10.019, 0.903, 13.734], [4.05, 3.232, 5.487], [1.522, 6.022, 10.178], [5.555, 2.891, 6.072], [10.317, 10.085, 12.816], [9.461, 0.794, 8.918], [3.743, 1.508, 9.044], [9.966, 0.881, 7.388], [7.859, 9.595, 10.529], [0.534, 10.145, 7.076], [2.902, 4.169, 6.22], [2.411, 9.718, 8.815], [6.608, 6.249, 10.087], [6.595, 4.036, 5.56], [8.07, 4.421, 11.107], [0.008, 2.388, 7.112], [8.503, 6.043, 14.802], [6.47, 8.597, 12.51], [4.915, 4.657, 12.546], [2.854, 6.546, 12.365], [0.559, 6.25, 8.926], [9.084, 4.483, 6.158], [7.916, 8.6, 11.842], [1.488, 8.949, 7.73], [4.541, 3.932, 9.917], [8.576, 0.774, 6.578], [6.12, 1.372, 5.897], [6.996, 5.216, 7.859], [7.029, 0.372, 6.833], [1.799, 5.537, 11.729], [2.605, 8.134, 6.844], [6.599, 0.377, 8.457], [6.583, 7.89, 6.386], [5.214, 3.592, 20.169], [10.068, 9.671, 18.454], [7.207, 5.613, 24.294], [2.288, 0.365, 22.488], [6.703, 0.563, 16.77], [3.399, 9.112, 22.77], [6.108, 4.694, 14.757], [10.065, 3.863, 22.29], [2.115, 2.307, 16.75], [1.598, 9.318, 18.393], [1.974, 8.253, 16.672], [10.094, 4.028, 20.153], [4.764, 2.115, 24.259], [5.927, 9.322, 14.271], [0.812, 0.361, 23.876], [4.818, 0.365, 22.294], [10.013, 2.114, 24.25], [3.402, 2.114, 22.779], [8.649, 5.612, 22.767], [10.012, 5.617, 24.246], [7.208, 9.108, 24.295], [0.857, 2.879, 18.941], [1.956, 2.113, 24.302], [6.063, 0.359, 23.879], [4.815, 3.862, 22.295], [0.865, 5.449, 20.68], [7.18, 0.115, 18.702], [7.534, 3.86, 22.488], [4.968, 7.268, 19.972], [6.062, 7.36, 23.873], [9.546, 1.643, 16.524], [6.063, 3.861, 23.88], [8.65, 2.112, 22.772], [9.38, 4.286, 18.196], [4.105, 7.157, 18.118], [2.285, 3.863, 22.489], [3.514, 2.238, 20.693], [7.033, 2.484, 15.799], [10.062, 7.361, 22.283], [7.535, 0.361, 22.485], [8.636, 5.332, 20.577], [2.475, 10.371, 15.204], [2.652, 1.999, 18.945], [0.81, 3.862, 23.878], [6.384, 0.076, 20.569], [3.399, 5.614, 22.773], [1.954, 5.615, 24.296], [10.066, 0.366, 22.288], [8.446, 9.5, 20.567], [4.813, 7.36, 22.289], [7.207, 2.109, 24.299], [9.952, 0.408, 20.194], [3.405, 5.899, 20.549], [7.487, 0.272, 14.793], [10.694, 3.351, 16.935], [6.244, 1.968, 20.596], [4.537, 2.326, 11.951], [9.16, 2.145, 20.587], [1.862, 7.885, 19.703], [0.81, 7.362, 23.87], [4.906, 9.237, 20.344], [2.282, 7.363, 22.478], [4.765, 9.11, 24.245], [8.649, 9.111, 22.765], [5.553, 3.691, 16.89], [5.077, 10.171, 15.965], [7.533, 7.362, 22.477], [1.956, 9.109, 24.295], [7.654, 5.583, 18.832], [10.014, 9.113, 24.24], [4.763, 5.615, 24.25], [3.019, 0.203, 17.914], [6.632, 3.741, 18.574], [8.769, 1.872, 14.81], [6.828, 5.637, 16.897], [4.406, 6.456, 13.604], [10.354, 5.64, 14.512], [0.959, 5.054, 15.974], [4.011, 3.524, 18.576], [9.066, 7.04, 18.134], [5.09, 1.674, 17.376], [9.714, 3.598, 14.93], [2.93, 6.294, 16.936], [4.349, 2.495, 15.071], [5.057, 0.399, 13.303], [6.086, 7.252, 14.811], [1.387, 0.356, 19.83], [2.204, 8.536, 14.626], [3.973, 8.556, 13.853], [8.279, 8.669, 18.386], [2.988, 6.687, 15.012], [7.774, 2.633, 13.023], [4.035, 4.935, 16.465], [5.749, 3.011, 13.74], [6.835, 7.632, 19.171], [3.55, 1.108, 16.118], [5.977, 5.522, 20.176], [1.817, 5.649, 18.341]]}, "run_times": ["melt and quench of 2 cells with the learned potential PET-MAD, 64 runs (170 atoms): 2,195 to 5,505 s each on 4 vCPUs (AMD EPYC, Intel Xeon).", "r²SCAN relaxation, 126 runs (170 atoms): 146 to 971 s each on 16 vCPUs (AMD EPYC, Intel Xeon).", "HSE06 single point, 4 runs (170 atoms): 446 to 531 s each on 16 vCPUs (AMD EPYC)."]}